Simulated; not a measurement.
{"formula": "VSe3", "space_group": "P2_1/m", "property": "magnetic moments under pressure", "method": {"name": "r²SCAN+rVV10, from cells of slightly less and more volume with the shape and atoms relaxed, at 0 K", "program": "dft", "known_error": "In our tests of r²SCAN on three strongly magnetic metals, the net moment's fall with pressure was within 12% of the measured one in two of them, but three times too small in YFe₂, and in 29 crystals whose d ln m/d ln V was 1 or more, another meta-GGA found no magnetic order in half, and typically differed by a factor of two in the rest."}, "notes": ["Its molecules, chains or layers are only weakly bound to one another, so the modulus, and any slope per GPa, is rough.", "The remaining notes are on the crystal's structure and ground state.", "A non-collinear magnetic order, of which none was calculated, may be lower.", "Without a U, r²SCAN+rVV10 can turn an insulating sulfide or selenide with moments into a metal, as r²SCAN did GaV₄S₈ in our tests, though most such metals had no gap in HSE06 either.", "r²SCAN+rVV10 can give a metal moments that are too large, or that the real one lacks, and can choose the wrong order."], "caution": "The crystal's structure or ground state is in some doubt; see the notes after the results.", "structure": {"cell": {"a": 10.049, "b": 3.452, "c": 10.523, "beta": 107.21}, "sites": [["V", "2e", 0.0192, 0.25, 0.3222], ["V", "2e", 0.3596, 0.25, 0.7689], ["Se", "2e", 0.1209, 0.25, 0.5908], ["Se", "2e", 0.4434, 0.25, 0.1359], ["Se", "2e", 0.5494, 0.25, 0.3656], ["Se", "2e", 0.7718, 0.25, 0.1417], ["Se", "2e", 0.7829, 0.25, 0.6432], ["Se", "2e", 0.9445, 0.25, 0.8483]], "relaxed_in": "r²SCAN+rVV10", "starting_structure": "a guess, made by putting other elements into another crystal's structure, and relaxing or resizing it with learned potentials"}, "values": {"log_moment_slope_with_log_volume": 0.52, "hydrostatic_bulk_modulus_GPa": 26.2}, "ground_state": {"method": "r²SCAN+rVV10", "program": "dft", "energy_above_hull_meV_per_atom": 48, "magnetic_order": "antiferromagnetic"}, "notes_on_the_results": {"notes": ["With 2% less and more volume (steps of 0.02 in ln V), and the shape and atoms relaxed, in the same magnetic order, the pressure changes by +0.58 and −0.47 GPa, which is a bulk modulus of 26.2 GPa. Each 1% of volume changes a by 0.44%, b by 0.15% and c by 0.50%, and the angles too.", "The integral of the spin density's size, which is 0.43 μB per atom, changes by −1.11% when squeezed and by +0.95% when stretched, so d ln m/d ln V is 0.52.", "The remaining notes are on the crystal's structure and ground state.", "In its magnetic order, a distortion shifts atoms by up to 0.01 Å, which is averaged out in the structure that is given."]}, "run_times": {"this_property": ["r²SCAN+rVV10 relaxation in a fixed cell, 11 runs (32 atoms, 128 k-points, spin-polarised): from 2.7 min (3 steps) to 5.9 min (6 steps) on 16 vCPUs (AMD EPYC), summing to 45 min."]}}